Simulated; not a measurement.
{"formula": "MnPd4Au3", "space_group": "I4/mmm", "property": "orbital make-up of the electronic states", "method": {"name": "r²SCAN, with Löwdin's projections of the states", "program": "our DFT code", "known_error": "In our tests on 61 crystals, our DFT code and VASP agreed within 0.05 eV on a centre and 1 point on a share nine times in ten, but another choice of orbitals often changes a share by 10 to 60% of itself, and typically moves a centre by 0.1 eV, or by 0.3 for an early metal's d and 0.7 for a metal's p."}, "notes": ["Our DFT code projects the states on free atoms' orbitals, made orthogonal by Löwdin's method, and our own script averages over energy, so counts and shares are approximate.", "A shell's centre is the mean energy of the middle 80% of its filled states, over all its element's atoms, and its marks are the means around their 10% and 90% points. Its count includes its share of the bonds, so a formally empty shell has one too.", "Energies are from the Fermi level, and states are counted down to −12 eV. A shell may have gaps between its marks, so its centre is a mean and needn't be a level. Weight in a distant band can pull a mark far out, and the centre too.", "Densities of states are of both spins, and are converged to about 5%, except beside narrow peaks and in dips. Those at the Fermi level are averaged over about 0.1 eV, so beside a steep edge they take in its tail.", "The rest of the states lies in shells that aren't named, such as most elements' outer s, or in no orbital, as between the atoms. Most metals' empty p shells aren't projected on, so their neighbours' counts and shares take in part of that weight.", "These states are calculated without spin–orbit coupling, which would split Au 5d.", "The remaining notes are on the crystal's structure and ground state.", "A non-collinear magnetic order, of which none was calculated, may be lower.", "r²SCAN can give a metal moments that are too large, or that the real one lacks, and can choose the wrong order."], "caution": "The crystal's structure or ground state is in some doubt; see the notes after the results.", "structure": {"cell": {"a": 4.048, "c": 15.467}, "sites": [["Mn", "2a", 0, 0, 0], ["Pd", "8g", 0, 0.5, 0.1213], ["Au", "2b", 0, 0, 0.5], ["Au", "4e", 0, 0, 0.2511]], "relaxed_in": "r²SCAN", "starting_structure": "a calculated one from the Alexandria database"}, "values": {"filled_shells": {"Mn 3d": {"electrons_per_atom": 5.4, "centre_eV": -3.01, "lower_mark_eV": -4.8, "upper_mark_eV": -1.2}, "Pd 4d": {"electrons_per_atom": 9.4, "centre_eV": -2.26, "lower_mark_eV": -4.9, "upper_mark_eV": -0.7}, "Au 5d": {"electrons_per_atom": 9.7, "centre_eV": -4.17, "lower_mark_eV": -5.7, "upper_mark_eV": -1.5}}, "states_at_the_fermi_level_per_eV_per_atom": 0.37, "mean_states_per_eV_per_atom_in_ranges_from_the_fermi_level": {"−1.5 to 0 eV": 1.43, "−0.3 to 0 eV": 0.51, "0 to 0.3 eV": 0.27, "0 to 1.5 eV": 0.29}, "shares_at_the_fermi_level_percent": {"Pd 4d": 52, "Au 5d": 11, "Mn 3d": 4, "the rest": 32}, "states_at_the_fermi_level_per_eV_per_atom_of_its_element": {"Mn 3d": 0.13, "Pd 4d": 0.39, "Au 5d": 0.11}}, "ground_state": {"method": "r²SCAN", "program": "our DFT code", "energy_above_hull_meV_per_atom": 6, "magnetic_order": "ferromagnetic", "kind_of_order_is_decided_in_this_method": false}, "notes_on_the_results": {"notes": ["Within 1.5 eV of the Fermi level the density of states, per eV and atom and averaged over about 0.1 eV, is highest (2.20) at the lower end of that range. Within 1.5 eV of the Fermi level it is lowest (0.23) at +1.40 eV.", "The remaining notes are on the crystal's structure and ground state.", "The magnetic order is undecided, since the lowest states are too close to rank with confidence."]}, "run_times": {"this_property": ["Our DFT code, r²SCAN single point with density of states, 2 runs (8 atoms, 17×17×17 k-mesh for the density of states, spin-polarised): 50 s (9×9×9 k-mesh) and 1.8 min (14×14×14 k-mesh) on 16 vCPUs (AMD EPYC)."]}}